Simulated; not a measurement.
{"property": "binding of a point defect to a dislocation", "host": "GaAs", "host_structure": "zinc-blende", "dislocation": "perfect screw dislocation", "burgers_vector": "1/2⟨110⟩, 4.01 Å long", "line": "⟨110⟩", "form": "glide set, reconstructed with a double period, which in r²SCAN lies 0.04 eV/Å above the lowest form found", "defect": "Be in place of Ga", "series": ["Substitutes for Ga, and its vacancy, at the perfect screw dislocation (glide set) in GaAs, by defect", "Be in place of Ga at the dislocations of GaAs, by dislocation"], "definition": "The defect's energy in the perfect crystal less that at its best place found at the core, each over the same cell without it, so that a positive value means attraction. The defect is defined by the atoms added and removed, and may take any shape. The main value has the Fermi level at the middle of each method's own gap, and on each side the charge that HSE06 makes stable there, among those found. The cores' own bands keep their filling.", "cell": "A periodic cell of 576 atoms, 16.0 Å long along the line, has two straight dislocations of opposite sign. Each lies 20 Å from the nearest other, and the cell was strained to cancel its mean stress, except along the line. They were begun undissociated, and the cell is too small for widely split partials. One dislocation takes the defect.", "method": "Plane-wave PAW DFT in our DFT code, at 0 K, with no vibrations or spin–orbit coupling. Every run has a cutoff of 330 eV (the middle of its fade, and below the program's default for many elements), with our DFT code's larger frozen core for As, and Gaussian smearing of 0.01 eV. r²SCAN relaxed the structures, at its own lattice. The values in HSE06 and a dielectric-dependent r²SCAN hybrid (8.6% exact exchange, which is 1/ε∞ in r²SCAN) are single points on those. Each supercell's energy follows our DFT code's search for lower electronic states, magnetic ones included. The reference is a perfect supercell of 576 atoms with the same length along the line. Forces are under 0.02 eV/Å, at the k-point (¼, ¼, ¼). Charged cells have Kumagai and Oba's correction, with r²SCAN's static permittivity (a mean of 13.7), and the two cells are aligned by the potential at the atoms farthest from the cores. A charge counts only where our own test finds its carriers bound to the defect, and not spread through the cell or along a core. A carrier that only a hybrid's own relaxation would trap is missed.", "search": "At the core the learned potential PET-MAD made 63 relaxations, from unlike sites and from random leaps. At each charge of the main search another learned potential relaxed 43 starts. DFT relaxed 30 structures: the lowest of those and some sites picked for their strain or bonding, and at other charges its own lowest and some with a bond opened. The perfect crystal was searched likewise, with 3 in DFT.", "known_errors": "This kind of calculation missed its small check against measurements. In Si, r²SCAN binds neutral O 44% and neutral B 90% more strongly than measured, and neutral Au 53% more weakly, though measurements average over sites. A weaker check of sites, mostly against images of nitride alloys, passed with 9 of 10: in eight cases in GaN, AlN and diamond (four from one experiment) r²SCAN puts the solute on the observed side of the core, as its size alone would, and in GaN it picks the dislocation that gathers more Al, but not the one that gathers more Mg. Binding energies in other hosts, and the charge levels, are unchecked. In 15 repeats, a cell with 1.8 times the atoms changed r²SCAN's binding by 0.025 eV (3%) on average, and by up to 0.08 eV (20%) for a charged dopant in GaAs. In 5, a longer line changed it by 0.016 eV (1%) on average. In 29 random cases, two searches from different seeds, one twice as wide and neither with exchanges of atoms, gave main values within 0.05 eV in 25. For a vacancy and an interstitial in SiC they differed by 0.6 and 0.7 eV (19 and 66%). In 6 cases the energy at some charge differed by over 0.1 eV, so the other charges and the levels are less sure. On 67 bindings in 14 semiconductors, r²SCAN in VASP differed by 0.024 eV (2%) on average, and at most by 0.18 eV (43%), for Cu in InP. That leaves out five in which VASP ended in another spin state, and those in which it gave no value. In 58 tests of r²SCAN, PBEsol and RPBE on small cells, these settings gave forces within 0.5% of those at 600 eV with the default cores.", "charge": {"at_the_core": -1, "in_the_perfect_crystal": -1}, "binding_energy_eV": {"r²SCAN": 0.08, "HSE06": 0.07, "dielectric-dependent r²SCAN hybrid": 0.14}, "agreement": "All find attraction. They span 0.07 eV, or 72% of their mean size.", "by_charge": {"+3": {"r²SCAN at the core": "3 As at 2.19–2.21 Å, 0.0 μB, but not stable while the clean core is neutral, so the core itself may hold these carriers", "r²SCAN in the perfect crystal": "not calculated"}, "+2": {"r²SCAN at the core": "leaves holes in a band", "r²SCAN in the perfect crystal": "not calculated"}, "+1": {"r²SCAN at the core": "3 As at 2.19–2.20 Å, 0.0 μB", "r²SCAN in the perfect crystal": "leaves holes in a band"}, "0": {"r²SCAN at the core": "3 As at 2.19–2.20 Å, 1.0 μB", "r²SCAN in the perfect crystal": "leaves holes in a band"}, "−1": {"r²SCAN at the core": "3 As at 2.20 Å, 0.0 μB", "r²SCAN in the perfect crystal": "4 As at 2.29 Å, 0.0 μB", "binding_eV": {"r²SCAN": 0.08, "HSE06": 0.07}}}, "charge_levels": {"about": "Transitions between the charges that count, in eV above the perfect crystal's valence edge, so with no shallow, hydrogen-like ones. HSE06 has only the charges that r²SCAN makes stable in or near its gap, at the core or in the crystal. The core's are given only within the window in which the clean core stays neutral, as judged by the clean array's bands and by opening a bond to trap two carriers. Here it's narrowed by a deeper trap, which separate runs found by relaxing a guest's charged form without the guest.", "r²SCAN": {"crystal's_gap": 0.96, "in_the_perfect_crystal": "none found", "window": [0.14, 0.79], "at_the_core": {"+1/−1": 0.32}, "binding_eV_with_the_Fermi_level_at_the_window's_ends": [0.45, 0.08]}, "HSE06": {"crystal's_gap": 1.36, "in_the_perfect_crystal": "none found", "window": [0.17, 1.1], "at_the_core": {"+1/−1": 0.58}, "binding_eV_with_the_Fermi_level_at_the_window's_ends": [0.89, 0.07]}}, "by_place": {"about": "r²SCAN's binding at each unlike place that it relaxed, with the charge −1 there and in the perfect crystal.", "columns": ["x from the core's middle (Å)", "y", "the clean site's volume (% over the crystal's)", "nearest atoms", "binding (eV)"], "rows": [[-1.1, 0.8, 5.5, "3 As at 2.20 Å", 0.08], [2.8, 0.5, -0.4, "4 As at 2.22–2.39 Å", 0.07], [0.5, -2.9, -0.2, "4 As at 2.23–2.39 Å", 0.06], [4.0, -2.8, 0.7, "4 As at 2.28–2.32 Å", 0.02], [9.8, -9.3, 0.2, "4 As at 2.29–2.30 Å", -0.01, "between the dislocations"], [0.5, -2.8, 5.7, "4 As at 2.30–2.39 Å", -0.04], [-4.4, 0.6, -3.1, "4 As at 2.23–2.35 Å", -0.08], [-1.2, 0.8, 5.3, "3 As at 2.15–2.21 Å", -0.14], [-1.1, 0.8, 5.3, "3 As + 1 Ga at 2.21–2.63 Å", -0.23]]}, "structures_in_r²SCAN": {"about": "Of the main states. Atoms are given in Å from the guest, with z along the line, and at the core y normal to {111}. The crystal's nearest neighbours are 2.45 Å apart. A Löwdin charge depends on its basis, and suits only a comparison of the two places.", "clean_core": {"period_ang": 8.02, "in_8.02_ang_of_line": {"rings_of_3_4_5_or_7_atoms": {"5": 4, "7": 8}, "atoms_without_their_four_usual_neighbours": {"As bonded to 1 As and 3 Ga": 2, "Ga bonded to 3 As and 1 Ga": 2}}, "shortest_and_longest_bonds_ang": {"Ga–As": [2.39, 2.62], "As–As": [2.59, 2.59], "Ga–Ga": [2.61, 2.61]}, "least_and_greatest_bond_angle_deg": [91, 127]}, "at_the_core": {"ang_from_the_core's_middle": 1.4, "clean_site's_Voronoi_volume_percent_over_the_crystal's": 5.5, "clean_site's_neighbours": {"As": 3, "Ga": 1}, "electron's_potential_energy_at_the_clean_site_over_the_far_atoms'_eV": 0.24, "nearest_atoms": "3 As at 2.20 Å", "ang_off_its_site": 0.85, "host_atoms_that_moved_over_0.3_bonds": 2, "Lowdin_charge_e": 1.34, "moment_added_to_the_cell_muB": 0.0, "charge_correction_eV": 0.05, "atoms": ["Be 0.00 0.00 0.00", "As -1.96 -0.98 0.19", "As 0.23 2.11 -0.58", "As 1.72 -1.21 0.65", "Ga -0.94 3.00 1.48", "Ga -3.18 -0.19 -1.86", "As 1.74 -1.28 3.18", "Ga -3.24 -0.21 2.10", "As 1.70 -1.38 -3.22", "Ga 1.67 -3.55 -0.40", "Ga -1.89 -3.43 0.72", "Ga 2.54 2.92 -1.01", "Ga 3.98 -0.31 0.38", "Ga -0.96 3.03 -2.50", "As 0.19 2.20 3.49", "Ga 0.10 -0.08 -4.31", "As -3.27 2.24 1.81"]}, "in_the_perfect_crystal": {"nearest_atoms": "4 As at 2.29 Å", "ang_off_its_site": 0.0, "host_atoms_that_moved_over_0.3_bonds": 0, "Lowdin_charge_e": 1.36, "moment_added_to_the_cell_muB": 0.0, "charge_correction_eV": 0.05, "atoms": ["Be 0.00 0.00 0.00", "As 0.00 2.29 0.00", "As -2.16 -0.76 0.00", "As 1.08 -0.76 -1.87", "As 1.08 -0.76 1.87", "Ga -3.42 -0.02 -1.95", "Ga -1.12 3.23 -1.95", "Ga -2.30 -3.20 0.00", "Ga -3.42 -0.02 1.96", "Ga -1.12 3.24 1.96", "Ga 1.15 -3.20 -1.99", "Ga 1.15 -3.20 1.99", "Ga 2.26 3.24 0.00", "Ga 3.41 -0.02 -1.99", "Ga 3.41 -0.02 1.99", "Ga 0.03 -0.02 -3.95", "Ga 0.03 -0.02 3.95"]}}, "run_times": ["r²SCAN relaxation of the host alone in the dipole's cell, with a search for lower electronic states, in our DFT code (576 atoms): 50 s on one H100.", "a search of a defect's sites and shapes, with the learned potential PET-MAD, 2 runs (576 atoms): 124 to 249 s each on 16 vCPUs (AMD EPYC, Intel Xeon).", "r²SCAN relaxation of the defect in the dipole's cell, with a search for lower electronic states, in our DFT code, 30 runs (576 atoms): 48 to 133 s each on one H100.", "relaxations with a learned potential, and not DFT, 8 runs (576 atoms): 4 to 10 s each on one shared H100.", "r²SCAN relaxation of the host after the guest has left, in the dipole's cell, with a search for lower electronic states, in our DFT code, 5 runs (576 atoms): 49 to 68 s each on one H100.", "HSE06 single point of the defect in the dipole's cell, with a search for lower electronic states, in our DFT code, 4 runs (576 atoms): 97 to 101 s each on one H100.", "HSE06 single point of the host alone in the dipole's cell, with a search for lower electronic states, in our DFT code (576 atoms): 85 s on one H200.", "r²SCAN relaxation of carriers that the clean core traps, in the dipole's cell, with a search for lower electronic states, in our DFT code, 3 runs (576 atoms): 52 to 392 s each on one H200.", "HSE06 single point of carriers that the clean core traps, in the dipole's cell, with a search for lower electronic states, in our DFT code, 2 runs (576 atoms): 87 to 94 s each on one H200.", "r²SCAN relaxation of carriers that the clean core traps, in the dipole's cell, with a search for lower electronic states, in our DFT code (576 atoms): 57 s on one H100.", "dielectric-dependent r²SCAN hybrid single point of the defect in the dipole's cell, with a search for lower electronic states, in our DFT code (576 atoms): 125 s on one H100.", "dielectric-dependent r²SCAN hybrid single point of the host alone in the dipole's cell, with a search for lower electronic states, in our DFT code (576 atoms): 117 s on one H200.", "r²SCAN relaxation of the host alone in the perfect supercell, with a search for lower electronic states, in our DFT code (576 atoms): 41 s on one H100.", "r²SCAN relaxation of the defect in the perfect supercell, with a search for lower electronic states, in our DFT code, 3 runs (576 atoms): 48 to 88 s each on one H200.", "HSE06 single point of the defect in the perfect supercell, with a search for lower electronic states, in our DFT code (576 atoms): 93 s on one H200.", "HSE06 single point of the host alone in the perfect supercell, with a search for lower electronic states, in our DFT code (576 atoms): 87 s on one H200.", "dielectric-dependent r²SCAN hybrid single point of the defect in the perfect supercell, with a search for lower electronic states, in our DFT code (576 atoms): 117 s on one H200.", "dielectric-dependent r²SCAN hybrid single point of the host alone in the perfect supercell, with a search for lower electronic states, in our DFT code (576 atoms): 114 s on one H200."]}